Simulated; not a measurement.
{"formula": "Mn2GaAl", "space_group": "Pmmm", "property": "magnetic moments under pressure", "method": {"name": "r²SCAN, from cells of slightly less and more volume with the shape and atoms relaxed, at 0 K", "program": "dft", "known_error": "In our tests of r²SCAN on three strongly magnetic metals, the net moment's fall with pressure was within 12% of the measured one in two of them, but three times too small in YFe₂, and in 29 crystals whose d ln m/d ln V was 1 or more, another meta-GGA found no magnetic order in half, and typically differed by a factor of two in the rest."}, "notes": ["r²SCAN can give V, Cr or Mn moments that are too large, or that the real metal lacks, and may then make it far too soft. In one test, on ten metals in which a third or more of the atoms were of those elements and had at least 1 μB, three bulk moduli were 24 to 43% below the measured ones, and the rest within 18%.", "The remaining notes are on the crystal's structure and ground state.", "r²SCAN can give a metal moments that are too large, or that the real one lacks, and can choose the wrong order.", "r²SCAN's large moments on Mn made several metals' volumes over 5% too large in our tests."], "values": {"log_moment_slope_with_log_volume": 0.85, "hydrostatic_bulk_modulus_GPa": 100.0}, "structure": {"cell": {"a": 2.784, "b": 3.63, "c": 5.54}, "sites": [["Mn", "2q", 0, 0, 0.2501], ["Ga", "1f", 0.5, 0.5, 0], ["Al", "1h", 0.5, 0.5, 0.5]], "relaxed_in": "r²SCAN", "starting_structure": "a calculated one from the Alexandria database"}, "ground_state": {"method": "r²SCAN", "program": "dft", "energy_above_hull_meV_per_atom": 0, "magnetic_order": "antiferromagnetic"}, "notes_on_the_results": {"notes": ["With 2% less and more volume (steps of 0.02 in ln V), and the shape and atoms relaxed, in the same magnetic order, the pressure changes by +2.08 and −1.92 GPa, which is a bulk modulus of 100 GPa. Each 1% of volume changes a by 0.27%, b by 0.46% and c by 0.27%.", "The integral of the spin density's size, which is 1.81 μB per atom, changes by −1.73% when squeezed and by +1.67% when stretched, so d ln m/d ln V is 0.85.", "The remaining notes are on the crystal's structure and ground state.", "The crystal's relaxation began in space group P4/mmm with 4 atoms in the primitive cell, and didn't keep that symmetry."]}, "run_times": {"this_property": ["r²SCAN relaxation in a fixed cell, 6 runs (8 atoms, 780 k-points, spin-polarised): from 9 s (1 step) to 16 s (3 steps) on 16 vCPUs (AMD EPYC), summing to 76 s."]}}